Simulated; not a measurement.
{"formula": "Mg6SeS5", "space_group": "C2/m", "property": "point defect", "of": {"defect": "Cl on S's site", "site": ["S", "4g", 0, 0.3336, 0]}, "method": {"name": "HSE06 supercell at one k-point, with the atoms held where r²SCAN left them after a search in PBEsol, and corrected for its size", "program": "VASP 6.6.1, with our DFT code for the band gap and the permittivities, and pydefect 0.10.1 for the correction", "known_error": "Twenty donors' levels were 0.13 eV from measured ones on average, but the eight deeper than 0.1 eV were 0.3 off and the worst 1.2."}, "notes": ["Only the nearest neighbours are listed, so longer bonds may be left out.", "The remaining notes are on the crystal's structure and ground state.", "The gap in r²SCAN is typically 20 to 30% too narrow, by our tests."], "caution": "Some of these results are doubtful; see the notes after them.", "structure": {"cell": {"a": 6.43, "b": 11.138, "c": 6.428, "beta": 109.47}, "sites": [["Mg", "4i", 0.2568, 0, 0.7463], ["Mg", "8j", 0.245, 0.3293, 0.7475], ["Se", "2a", 0, 0, 0], ["S", "2d", 0, 0.5, 0.5], ["S", "4g", 0, 0.3336, 0], ["S", "4h", 0, 0.1667, 0.5]], "relaxed_in": "r²SCAN", "starting_structure": "a calculated one from the Alexandria database"}, "values": {"host_band_gap_eV": 3.54, "stable_charges": [1, 0], "transition_levels": [{"charges": "+1/0", "above_valence_band_eV": 3.52, "below_conduction_band_eV": 0.02, "kind": "shallow donor"}]}, "ground_state": {"method": "r²SCAN", "program": "our DFT code", "energy_above_hull_meV_per_atom": 9, "magnetic_order": "none"}, "notes_on_the_results": {"notes": ["Charges from +1 to −1 were calculated, in a supercell of 48 atoms whose images lie 9.8 Å apart. There, at one mean-value k-point, away from Γ, VASP relaxed eleven defect structures with PBEsol, and then, with r²SCAN, the best at each charge that the defect held. A relaxation stops, often at its first step in the second functional, once it is predicted to gain under 4 meV more in the first or 8 meV in the second, and that gain is counted. One that runs out of steps may have up to 50 meV left. The size correction (after Kumagai and Oba) uses a static permittivity of 15.3. Of three sites it is on the one that is lowest at a charge of +1, by 0.06 and 0.06 eV in PBEsol. Its other charges were started only there, and on another site its levels may differ.", "VASP then ran HSE06 on two of the defect's structures and on the perfect cell, with the atoms held. Those are the states that were stable in r²SCAN or might become so, and the hybrid hasn't tested any other charge. The valence-band top is the perfect cell's highest level, moved by r²SCAN's step from its k-point to the true top, and the gap of 3.5 eV is HSE06's by our DFT code.", "As the Fermi level rises through the gap, the defect's charge goes from +1 to 0. (+1/0) is shallow: no deeper state of its electron was found, and a hydrogen-like model with a calculated band mass of 0.35 free-electron masses binds it by roughly 0.02 eV. No negative state was found to be stable in the gap.", "Counting from the valence-band top, the study from r²SCAN's energies, in the same gap, has (+1/0) shallow, about 0.02 eV from the conduction-band bottom by a hydrogen-like model.", "At a charge of +1, it has 6 Mg at 2.76 Å, where S had 6 Mg at 2.61 Å.", "In HSE06 some of the charge is in a band at a charge of 0, so that state is left out.", "At a charge of −1 the extra electrons spread widely from each of the search's usual starting structures that settled in PBEsol, whose conduction band lies too low. So four distorted starting structures were relaxed again at a k-point where that band lies 0.43 eV higher. The lowest structure that kept those electrons localised was relaxed in r²SCAN at the usual k-point, and kept them there too.", "These further numbers aren't settled. A state at a charge of 0 isn't counted, since some of the charge is in a band. If it is counted, then by HSE06's own states, at +1 and 0, (+1/0) lies 0.30 eV inside the conduction band. The energy of so spread an electron depends on the cell. At its one k-point, the perfect crystal's lowest empty level lies 0.57 eV above the conduction-band bottom, and the electron gains up to 0.15 eV by exchange with itself.", "A shallow level's depth isn't the hybrid's own, since the model takes its mass and permittivity from the study in r²SCAN. HSE06 often makes so wide a gap too narrow, by a few tenths of an eV or, in the widest, by over 2 eV, so levels may lie further from one edge or both than is given, and one just inside the true gap may be missed."]}, "run_times": {"this_property": ["Our DFT code, r²SCAN single point (12 atoms, 36 k-points): 8 s on 4 vCPUs (AMD EPYC).", "Our DFT code, HSE06 single point with band energies (12 atoms, 3×3×3 k-mesh, bands at 3 k-points): 40 s on 16 vCPUs (AMD EPYC).", "Our DFT code, r²SCAN single point with band energies (12 atoms, 100 k-points, bands at 4 k-points): 9 s on 4 vCPUs (AMD EPYC).", "Our DFT code, r²SCAN DFPT Γ-point phonons, permittivity and Born charges with their ground state (12 atoms, 36 k-points, further k-points of its own for the field's response): 37 s on 16 vCPUs (AMD EPYC).", "pydefect, finite-size charge corrections, 12 runs: 1 to 4 s each on 4 vCPUs, summing to 22 s.", "Its runs, timed or not, include those on the perfect crystal, and the semilocal search for the defect's structures."]}}